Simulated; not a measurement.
{"formula": "CaCu5P2", "space_group": "Immm", "property": "plasma frequency and Fermi velocity", "method": {"name": "r²SCAN", "program": "The DFT code and BoltzTraP2 26.3.1", "known_error": "In our tests on 28 metals, its plasma frequencies missed the measured ones by 13% in the median and were mostly too high, most of all in the magnets Fe and FeSn, at 1.7 and 2.6 times the measured."}, "notes": ["BoltzTraP2 interpolated the bands from 356 irreducible k-points. The sums over the Fermi surface are at 300 K, without spin–orbit coupling. The plasma frequency is Drude's, unscreened. All electrons are taken to have one mean free path λ, which isn't calculated. Correlations that make electrons heavier are left out."], "values": {"plasma_frequency_eV": 4.7, "rms_fermi_velocity_1e5_m_per_s": 6.51, "resistivity_times_mean_free_path_1e-16_ohm_m2": 15.0, "lowest_plasma_frequency_eV": 4.5, "highest_plasma_frequency_eV": 5.01, "resistivity_times_mean_free_path_along_best_axis_1e-16_ohm_m2": 13.5, "resistivity_times_mean_free_path_along_worst_axis_1e-16_ohm_m2": 15.9}, "structure": {"cell": {"a": 3.851, "b": 6.669, "c": 8.88}, "sites": [["Ca", "2a", 0, 0, 0], ["Cu", "2d", 0.5, 0, 0.5], ["Cu", "8l", 0, 0.1826, 0.3505], ["P", "4j", 0.5, 0, 0.2458]], "relaxed_in": "r²SCAN", "starting_structure": "a calculated one from the Alexandria database"}, "ground_state": {"method": "r²SCAN", "program": "dft", "energy_above_hull_meV_per_atom": 61, "magnetic_order": "none"}, "notes_on_the_results": {"notes": ["The plasma frequency is 5.01 eV along a, 4.58 along c and 4.50 along b, with a root mean square of 4.70. On their own k-mesh, these sums have 0.28 states per eV and atom at the Fermi level.", "The resistivity times λ is 13.5 × 10⁻¹⁶ Ω m² along a, 15.7 along c and 15.9 along b, with a harmonic mean of 15.0."]}, "run_times": {"this_property": ["r²SCAN single point with band energies (8 atoms, 360 k-points, bands at 120 k-points): 19 s on 4 vCPUs (AMD EPYC).", "r²SCAN single point with band energies, 2 runs (8 atoms, 360 k-points): 12 s (bands at 356 k-points) and 12 s (bands at 320 k-points) on 16 vCPUs (AMD EPYC).", "BoltzTraP2, band interpolation and Boltzmann transport, 2 runs (8 atoms, 4 bands): 12 s (120 irreducible k-points) and 12 s (356 irreducible k-points) on 4 vCPUs (AMD EPYC).", "Together these used 9.3 vCPU-minutes."]}}